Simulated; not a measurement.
{"formula": "USI3", "space_group": "Imma", "property": "Bader charges", "method": {"name": "r²SCAN+rVV10, with Bader's analysis of the density", "program": "our DFT code", "known_error": "In our tests on over 100 crystals, our DFT code's and VASP's mean charges of an element differed by 0.01 e in the median, and by about 0.3 e at most, in perchlorates, where our DFT code's match a calculation with all the electrons."}, "notes": ["A Bader charge is not an oxidation state: in a salt it's usually smaller, and in an alloy it also counts how the atoms share the space.", "Our own script averages the atoms' charges, and gives any maximum of the density on a bond between two like atoms of a non-metal or metalloid to those atoms.", "The values leave out spin–orbit coupling.", "The remaining notes are on the crystal's structure and ground state.", "A partly filled 5f shell has several states in r²SCAN, and a calculation can end in one that is up to 0.1 eV per atom above the lowest, with another gap and another ranking of the magnetic orders.", "The ground state's moments on uranium are the spins alone, without the orbital moments that spin–orbit coupling brings. The real moments on uranium, and their order, may be quite different, or they may vanish.", "r²SCAN puts the filled 5f levels of uranium too high and the empty ones too low, so the real gap may be much wider than r²SCAN's, as it was by 1.5 to 2 eV in our tests of three dioxides.", "The ground state leaves out spin–orbit coupling, which may narrow its gap.", "r²SCAN+rVV10 can choose the wrong magnetic order, or give one to a crystal that really has none."], "values": {"mean_charges_e": {"U": 2.04, "S": -0.84, "I": -0.4}, "mean_basin_volumes_Å3": {"U": 20.1, "S": 35.0, "I": 48.4}}, "structure": {"cell": {"a": 8.315, "b": 11.707, "c": 8.303}, "sites": [["U", "4c", 0.25, 0.25, 0.25], ["S", "4e", 0, 0.25, 0.0705], ["I", "4e", 0, 0.25, 0.5204], ["I", "8g", 0.25, 0.0044, 0.25]], "relaxed_in": "r²SCAN+rVV10", "starting_structure": "a calculated one from the Alexandria database"}, "ground_state": {"method": "r²SCAN+rVV10", "program": "our DFT code", "energy_above_hull_meV_per_atom": null, "magnetic_order": "antiferromagnetic", "kind_of_order_is_decided_in_this_method": null}, "notes_on_the_results": {"notes": ["The remaining notes are on the crystal's structure and ground state.", "The gap can differ in other magnetic orders that lie close in energy.", "The f electrons can settle in several states here, and a plain start needn't reach the lowest. So after a first relaxation and search of the magnetic orders, our DFT code searched for it, on coarse settings and with no symmetry imposed. The r²SCAN+rVV10 structure and order were then found again, starting from that search's orbitals. A lower state may still exist, as in a larger cell. The crystal isn't compared with competing phases, since their orbitals weren't searched in that way. The ground state wasn't run with spin–orbit coupling."]}, "run_times": {"this_property": ["Our DFT code, r²SCAN+rVV10 single point with Bader charges (20 atoms, 64 k-points, spin-polarised): 13 min on 4 vCPUs (Intel Xeon)."]}}